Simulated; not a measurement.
{"formula": "YAg2", "space_group": "I4/mmm", "property": "relaxed structure and ground state", "method": {"name": "r²SCAN+D4", "program": "dft", "in_general": "The crystal is relaxed with density functional theory in a plane-wave PAW code, using r²SCAN+D4, with spin. That is r²SCAN, a meta-GGA functional, with the D4 correction for dispersion forces. DFT starts from a learned potential's guess (PET-MAD or PET-OMat) where that lies near the starting structure, and from the starting structure too where the guess goes far. A few collinear magnetic orders are tried wherever a moment survives, and the relaxation keeps the starting symmetry unless such an order lowers it. All this is at 0 K, for perfectly ordered crystals, without zero-point energy, spin–orbit coupling or a Hubbard U. D4 adds an attraction between pairs of atoms, whose strength goes by their elements, their numbers of neighbours and their estimated charges, and a term for triples. For many elements the pairs' strength can change abruptly with the number of neighbours, which put steps of up to 40 meV per atom in the energies of their measured crystals as we scaled the cells. Such steps turned up with Be, Na, Mg, K, Ca, Cr, Mn, Fe, Co, Ni, Rb, Sr, Tc, Ru, Pd, In, Sn, Cs, Ba, Eu, Re, Os, Tl and Pb, though seldom with some of them. Smaller ones, of up to about 7 meV per atom, also turned up with some of the other elements, most often Mo and W."}, "structure": {"cell": {"a": 3.698, "c": 9.199}, "sites": [["Y", "2a", 0, 0, 0], ["Ag", "4e", 0, 0, 0.3289]], "relaxed_in": "r²SCAN+D4", "starting_structure": "a calculated one from the Materials Project", "before_relaxation": {"space_group": "I4/mmm", "cell": {"a": 3.72, "c": 9.217}, "sites": [["Y", "2a", 0, 0, 0], ["Ag", "4e", 0, 0, 0.3293]]}}, "values": {"volume_Å3_per_atom": 20.97, "density_g_per_cm3": 8.04, "formation_energy_eV_per_atom": -0.307, "band_gap_eV": 0.0, "magnetic_order": "none"}, "notes_on_the_results": {"notes": ["Relaxed YAg₂: space group I4/mmm, 3 atoms in the primitive cell, 20.97 Å³ per atom, 8.04 g/cm³", "Neighbours: Y has 10 Ag (2 at 3.03 and 8 at 3.05 Å) and 4 Y at 3.70 Å. Ag has 5 Ag (4 at 2.99 and 1 at 3.15 Å) and 5 Y (1 at 3.03 and 4 at 3.05 Å).", "Formation energy: −0.307 eV per atom, from hcp Y (space group P6_3/mmc, ferromagnetic in r²SCAN+D4, unlike the real metal; the moments lower it by about 40 meV per atom) and fcc Ag (space group Fm-3m).", "Magnetism: no moments. No lower state came from starting with parallel spins.", "Band gap (r²SCAN+D4): none, so it is a metal. The density of states at the Fermi level, averaged over about 0.1 eV, is 0.38 per eV per atom."]}, "run_times": {"this_calculation": ["r²SCAN+D4 single point, 4 runs (3 atoms): from 4 s (147 k-points, spin-polarised) to 5 s (512 k-points, spin-polarised, light settings) on 4 vCPUs (AMD EPYC), summing to 18 s.", "r²SCAN+D4 relaxation (3 atoms, 576 k-points, 6 steps): 7 s on 4 vCPUs (AMD EPYC).", "r²SCAN+D4 relaxation (3 atoms, 3,888 k-points, 5 steps): 28 s on 16 vCPUs (Intel Xeon).", "r²SCAN+D4 single point with band energies (3 atoms, 864 k-points, bands at 336 k-points): 8 s on 4 vCPUs (AMD EPYC).", "Together these used 9.7 vCPU-minutes."]}}